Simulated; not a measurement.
{"formula": "CaMn2PuO6", "space_group": "R3", "property": "magnetic ground state among collinear orders", "method": {"name": "r²SCAN+U (U = 1.7 eV on Mn)", "program": "dft", "known_error": "On oxides and halides with a U in our tests, it told rightly whether a magnet has a net moment or is an antiferromagnet in 158 of 184, missed measured ordered moments by 0.3 μB on average, and gave an order to 10 of 11 that really have none."}, "notes": ["The moments are spins alone, and a site's is that within a sphere whose radius is about 0.4 of its atom's shortest bond.", "A label such as Mn2 counts that element's sites, in the structure's order.", "The values with spin–orbit coupling rest on a further run, with no atom moved and the spins started along c. All the others leave it out. A small change in an actinide's spin doesn't show that the coupling matters little.", "The polarisation is averaged over about 0.1 eV.", "A partly filled 5f shell has several states in r²SCAN, and a calculation can end in one that is up to 0.1 eV per atom above the lowest, with another gap and another ranking of the magnetic orders.", "The moments on plutonium are the spins alone, without the orbital moment, which opposes the spin and is usually as large or larger. The real moments on plutonium, and their order, may be quite different, or they may vanish.", "The fillings of the 5f orbitals in these states weren't compared, so some of the difference between them may not be a coupling of the spins."], "caution": "Some of these results are doubtful; see the notes after them.", "structure": {"cell": {"a": 5.464, "c": 13.062}, "sites": [["Ca", "3a", 0, 0, 0], ["Mn", "3a", 0, 0, 0.2491], ["Mn", "3a", 0, 0, 0.7483], ["Pu", "3a", 0, 0, 0.5061], ["O", "9b", -0.0781, 0.2546, 0.1647], ["O", "9b", 0.0955, 0.7556, 0.3282]], "relaxed_in": "r²SCAN+U (U = 1.7 eV on Mn)", "starting_structure": "a calculated one from the Alexandria database"}, "values": {"magnetic_order": "ferromagnetic", "kind_of_order_is_decided_in_this_method": false, "net_moment_μB_per_formula_unit": 12.0, "magnetisation_T": 1.24, "site_moments_μB": {"Mn2": 3.38, "Mn1": 3.35, "Pu": 3.9, "O2": -0.03}, "spin_polarisation_at_fermi_level_percent": 100, "whole_band_gap_of_the_insulating_spin_eV": 3.59, "with_spin_orbit": {"sizes_of_spin_moments_μB": {"Mn": 3.37, "Pu": 3.69}, "net_spin_moment_μB_per_formula_unit": 11.83}, "without_it_on_the_same_k_points": {"sizes_of_spin_moments_μB": {"Mn": 3.37, "Pu": 3.9}, "net_spin_moment_μB_per_formula_unit": 12.0}, "list_of_orders": [{"order": "parallel spins", "energy_meV_per_magnetic_atom": 0}, {"order": "Mn opposed to Pu (spins opposed in all of the Mn2–Pu pairs at 3.16 Å, all of the Mn1–Pu pairs at 3.31 Å, all at 3.36 Å, none of the Mn1–Mn2 pairs at 3.83 Å and none of the Pu–Pu pairs at 5.38 Å)", "energy_meV_per_magnetic_atom": 23}, {"order": "spins opposed in all of the Mn2–Pu pairs at 3.16 Å, all of the Mn1–Pu pairs at 3.31 Å, none at 3.36 Å, half of the Mn1–Mn2 pairs at 3.83 Å and all of the Pu–Pu pairs at 5.38 Å", "energy_meV_per_magnetic_atom": 80}]}, "ground_state": {"method": "r²SCAN+U", "program": "dft", "energy_above_hull_meV_per_atom": 107}, "notes_on_the_results": {"notes": ["By their coarse meshes of k-points, the list's energies can be several meV off.", "The crystal's relaxation moved far from the starting structure.", "The pairs that O bridges at over 140° are Mn–O–Mn at 3.83 Å (152 to 156°); and Pu–O–Pu at 5.38 Å (163°).", "This is the lowest state found from 22 collinear starts. The list's distances and energies, per Mn or Pu atom, are from rougher runs with fewer k-points, on the structure relaxed from parallel spins. The list leaves out further states, from +85 up.", "The Mn ions lie on a symmetry axis and, by a rough count from the net moment, may have their d level partly filled, and no run started from a Jahn–Teller distortion that alternates from ion to ion. So r²SCAN+U could have missed a gap that needs such a distortion, or an order of the orbitals or charges.", "The electrons with a U may settle in several states, and this is the lowest that a search found in this cell.", "It is a half-metal, with its gap in the minority spin. r²SCAN puts the filled 5f levels of plutonium too high and the empty ones too low, which can close a gap, and then makes its magnetic order and spin polarisation unreliable.", "The crystal comes out as a metal with its U, which suits insulators: a U favours moments, and an order of charges or orbitals that would open a gap can be missed."]}}